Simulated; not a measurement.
{"formula": "CsNiPuS3", "space_group": "Cmcm", "property": "orbital make-up of the electronic states", "method": {"name": "r²SCAN+rVV10, with Löwdin's projections of the states", "program": "our DFT code", "known_error": "In our tests on 61 crystals, our DFT code and VASP agreed within 0.05 eV on a centre and 1 point on a share nine times in ten, but another choice of orbitals often changes a share by 10 to 60% of itself, and typically moves a centre by 0.1 eV, or by 0.3 for an early metal's d and 0.7 for a metal's p."}, "notes": ["Our DFT code projects the states on free atoms' orbitals, made orthogonal by Löwdin's method, and our own script averages over energy, so counts and shares are approximate.", "A shell's centre is the mean energy of the middle 80% of its filled states, over all its element's atoms, and its marks are the means around their 10% and 90% points. Its count includes its share of the bonds, so a formally empty shell has one too.", "Energies are from the valence-band top, and states are counted down to −12 eV, or −17 for Cs 5p, Pu 6d and S 3p. A shell may have gaps between its marks, so its centre is a mean and needn't be a level. Weight in a distant band can pull a mark far out, and the centre too.", "In reality the 5f states of Pu are much changed by spin–orbit coupling and by correlation, which are left out, so their figures are only a rough guide.", "The shares of the highest filled and the lowest empty state are means over any states that are degenerate with them. Those within 0.3 eV can differ, since a flatter band nearby can outweigh that state.", "The rest of the states lies in shells that aren't named, such as most elements' outer s, or in no orbital, as between the atoms. Most metals' empty p shells aren't projected on, so their neighbours' counts and shares take in part of that weight.", "The empty d shell of Cs isn't projected on, so the other atoms' shares take in part of that weight.", "The d shell of Pu is wide enough to take in part of the neighbours' states, so its weight in the filled states can be too high.", "These states are calculated without spin–orbit coupling, which would split Cs 5p.", "The remaining notes are on the crystal's structure and ground state.", "A partly filled 5f shell has several states in r²SCAN, and a calculation can end in one that is up to 0.1 eV per atom above the lowest, with another gap and another ranking of the magnetic orders.", "r²SCAN puts the filled 5f levels of plutonium too high and the empty ones too low, so the real gap may be much wider than r²SCAN's.", "r²SCAN+rVV10 can choose the wrong magnetic order, or give one to a crystal that really has none."], "caution": "The crystal's structure or ground state is in some doubt; see the notes after the results.", "structure": {"cell": {"a": 3.964, "b": 14.974, "c": 10.331}, "sites": [["Cs", "4c", 0, 0.2631, 0.25], ["Ni", "4c", 0, 0.5367, 0.25], ["Pu", "4a", 0, 0, 0], ["S", "4c", 0, 0.956, 0.25], ["S", "8f", 0, 0.3848, 0.563]], "relaxed_in": "r²SCAN+rVV10", "starting_structure": "a calculated one from the Open Quantum Materials Database"}, "values": {"filled_shells": {"Cs 5p": {"electrons_per_atom": 6.0, "centre_eV": -8.71, "lower_mark_eV": -9.1, "upper_mark_eV": -8.2}, "Ni 3d": {"electrons_per_atom": 8.6, "centre_eV": -2.08, "lower_mark_eV": -4.2, "upper_mark_eV": -0.6}, "Pu 6d": {"electrons_per_atom": 2.5, "centre_eV": null, "lower_mark_eV": null, "upper_mark_eV": -1.4}, "Pu 5f": {"electrons_per_atom": 5.2, "centre_eV": -1.42, "lower_mark_eV": -2.9, "upper_mark_eV": -0.6}, "S 3p": {"electrons_per_atom": 4.6, "centre_eV": -3.27, "lower_mark_eV": -4.9, "upper_mark_eV": -1.3}}, "shares_within_0.3_eV_of_the_valence_band_top_percent": {"Ni 3d": 49, "Pu 5f": 27, "S 3p": 14, "Pu 6d": 6, "the rest": 3}, "shares_within_0.3_eV_of_the_conduction_band_bottom_percent": {"Pu 5f": 71, "Ni 3d": 16, "S 3p": 9, "Pu 6d": 2, "the rest": 3}, "shares_of_the_highest_filled_state_percent": {"Ni 3d": 68, "S 3p": 19, "Pu 6d": 12, "the rest": 2}, "shares_of_the_lowest_empty_state_percent": {"Pu 5f": 71, "Ni 3d": 15, "S 3p": 11, "the rest": 4}, "other_spins_edge_below_the_valence_band_top_eV": 0.49, "other_spins_edge_above_the_conduction_band_bottom_eV": 1.27, "top_and_bottom_have_opposite_spins": false}, "ground_state": {"method": "r²SCAN+rVV10", "program": "our DFT code", "energy_above_hull_meV_per_atom": 0, "magnetic_order": "ferrimagnetic", "kind_of_order_is_decided_in_this_method": false}, "notes_on_the_results": {"notes": ["Part of Pu 6d lies far down, among the s bands, which pull its lower mark down to −13.1 eV, and can pull its centre too, which comes out at −5.35 eV, so neither is given as a value.", "The highest energy at which Cs 5p holds most of the states is −8.25 eV, and the next band begins 2.35 eV above that.", "The remaining notes are on the crystal's structure and ground state.", "The ground state's moments on plutonium are the spins alone, without the orbital moments that spin–orbit coupling brings. The real moments on plutonium, and their order, may be quite different, or they may vanish.", "The magnetic order is undecided, since the lowest states are too close to rank with confidence."]}, "run_times": {"this_property": ["Our DFT code, r²SCAN+rVV10 single point with density of states (12 atoms, 324 k-points, 1,350-point k-mesh for the density of states, spin-polarised): 1.7 min on 16 vCPUs (AMD EPYC)."]}}